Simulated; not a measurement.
{"formula": "Dy5Au2Sb", "space_group": "I4/mcm", "property": "Bader charges", "method": {"name": "r²SCAN, with Bader's analysis of the density", "program": "our DFT code", "known_error": "In our tests on ten compounds of lanthanides with 4f in the core, our DFT code's charge on the lanthanide was 0.03 to 0.08 e higher than VASP's, and no other element's differed by more."}, "notes": ["Sites are numbered by element in the order of the structure's list, and are given only where an element's atoms differ by 0.05 e or more.", "A Bader charge is not an oxidation state: in a salt it's usually smaller, and in an alloy it also counts how the atoms share the space.", "Our own script averages the atoms' charges, and gives any maximum of the density on a bond between two like atoms of a non-metal or metalloid to those atoms.", "Electrons between the atoms, as in an electride, count as an atom's unless the density has a maximum there.", "The values leave out spin–orbit coupling.", "The remaining notes are on the crystal's structure and ground state.", "Dy is calculated as trivalent, with its 4f electrons held in the core, so their moment and levels are left out. Its PAW file is pslibrary's, regenerated with an added f projector that was set by agreement with VASP.", "The ground state's values with spin–orbit coupling are our DFT code's without it, plus the changes that VASP finds in r²SCAN, since our DFT code can't add it with our PAW files that hold 4f electrons in the core."], "values": {"mean_charges_e": {"Dy": 1.33, "Au": -2.25, "Sb": -2.04}, "charges_of_unlike_sites_e": {"Dy1": 1.48, "Dy2": 1.29}, "mean_basin_volumes_Å3": {"Dy": 20.2, "Au": 33.1, "Sb": 41.1}, "electrons_outside_the_atoms_per_formula_unit": null}, "structure": {"cell": {"a": 8.041, "c": 12.94}, "sites": [["Dy", "4c", 0, 0, 0], ["Dy", "16l", 0.1556, 0.6556, 0.142], ["Au", "8h", 0.363, 0.863, 0], ["Sb", "4a", 0, 0, 0.25]], "relaxed_in": "r²SCAN", "starting_structure": "a calculated one from the Materials Project"}, "ground_state": {"method": "r²SCAN", "program": "our DFT code", "energy_above_hull_meV_per_atom": 10, "magnetic_order_without_4f_moments": "none"}, "notes_on_the_results": {"notes": ["The density has maxima away from the nuclei, whose electrons belong to no atom.", "Some maxima of the density away from the nuclei are so faint that a small change of the density could remove them, so we give no value for the electrons outside the atoms. Summed over a formula unit's atoms, the charges equal the number of those electrons, so the mean charges share that doubt.", "The remaining notes are on the crystal's structure and ground state.", "In r²SCAN the crystal came out without moments, but a metal with much Dy can have a lower state with weak 5d moments, as the element has. Its formation energy, and any height above the hull, would then be slightly too high."]}, "run_times": {"this_property": ["Our DFT code, r²SCAN single point with Bader charges (16 atoms, 6×6×6 k-mesh): 89 s on 4 vCPUs (AMD EPYC)."]}}